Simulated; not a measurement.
{"formula": "Cu3InTiS4", "space_group": "P2_1/m", "property": "relaxed structure and formation energy", "method": {"name": "r²SCAN", "program": "dft", "known_error": "On compounds other than oxides and halides in our tests, it missed measured formation enthalpies by 0.06 eV per atom and volumes by 1.6% on average. Its competing phases and elements may have used any of our builds. Put on one zero, their energies agreed within 0.13 meV per atom in nine of ten, but about one magnetic run in fifty ended in another state."}, "notes": ["DFT took every step of the relaxation. No distortion of lower symmetry was looked for, except any that an order of spins or orbitals brings, so the crystal may be unstable against one.", "The hull is built from a list of measured and predicted phases of these elements, in the same method. Most of those were relaxed by a learned potential and then loosely by DFT, which in a few left the potential's cell as it was.", "In our tests the cohesive energies of 22 transition metals missed by 0.4 eV per atom on average, and a compound carries its elements' errors in proportion.", "A label such as Cu1 counts that element's sites, in the structure's order.", "Our list of phases has no other structure of this formula, so none was compared.", "r²SCAN puts Cu's and Ag's filled d levels too high, so such a compound's gap is typically 0.6 to 1.1 eV too narrow, and can close."], "caution": "Some of these results are doubtful; see the notes after them.", "values": {"formation_energy_eV_per_atom": -0.691, "energy_above_hull_meV_per_atom": 122, "cohesive_energy_eV_per_atom": 4.09, "band_gap_eV": 1.37, "gap_is_direct": false, "least_direct_gap_eV": 1.72, "density_g_per_cm3": 4.24, "volume_Å3_per_atom": 20.93, "magnetic_order": "none", "dimensions_of_bonding": 3, "is_polar": false, "nearest_neighbours_Å": {"Ti–S": 2.23, "Cu–S": 2.27, "In–S": 2.89}, "neighbours": {"Cu1": "4 S (1 at 2.27, 2 at 2.34 and 1 at 2.44 Å), 2 Cu at 2.64 Å and 2 Ti at 2.78 Å [CuS₄ tetrahedron, angles 104 to 112°]", "Cu2": "4 S at 2.32 to 2.42 Å, 3 Cu (1 at 2.56, 1 at 2.64 and 1 at 3.00 Å) and 1 Ti at 2.81 Å [CuS₄ tetrahedron, angles 102 to 113°]", "In": "3 S (1 at 2.89 and 2 at 3.08 Å) [distorted InS₃ trigonal pyramid; 1 more S at 3.59 Å]", "Ti": "4 S (1 at 2.23, 2 at 2.30 and 1 at 2.33 Å) and 4 Cu (2 at 2.78 and 2 at 2.81 Å) [TiS₄ tetrahedron, angles 106 to 114°]", "S1": "1 Ti at 2.23 Å, 1 Cu at 2.27 Å (Ti–S–Cu 76°) and 1 In at 2.89 Å", "S2": "1 Ti at 2.33 Å and 5 Cu (2 at 2.35, 2 at 2.42 and 1 at 2.44 Å)", "S3": "1 Ti at 2.30 Å, 3 Cu (1 at 2.32 and 2 at 2.34 Å) and 1 In at 3.08 Å"}, "shortest_distances_of_other_pairs_Å": {"Cu–In": 3.84}, "lowest_mixture_of_other_formulas": [{"formula": "CuInS2", "space_group": "I-42d", "share_of_atoms": 0.444, "formation_energy_eV_per_atom": -0.64, "structure_is_from": "the Materials Project"}, {"formula": "CuTi2S4", "space_group": "Fd-3m", "share_of_atoms": 0.389, "formation_energy_eV_per_atom": -1.359, "structure_is_from": "the Materials Project"}, {"formula": "Cu", "share_of_atoms": 0.167}], "energy_above_that_mixture_meV_per_atom": 122}, "structure": {"cell": {"a": 5.561, "b": 7.382, "c": 9.665, "beta": 108.25}, "sites": [["Cu", "2e", 0.1374, 0.25, 0.2861], ["Cu", "4f", 0.2684, 0.0075, 0.4972], ["In", "2e", 0.0466, 0.25, 0.8752], ["Ti", "2e", 0.6332, 0.25, 0.2775], ["S", "2e", 0.7822, 0.25, 0.089], ["S", "2e", 0.9744, 0.25, 0.4926], ["S", "4f", 0.3954, 0.5018, 0.2882]], "relaxed_in": "r²SCAN", "before_relaxation": {"source": "a calculated one from the Open Quantum Materials Database", "space_group": "P2_1/m", "cell": {"a": 5.569, "b": 7.287, "c": 9.39, "beta": 107.15}, "sites": [["Cu", "2e", 0.1429, 0.25, 0.2721], ["Cu", "4f", 0.2713, 0.0132, 0.4962], ["In", "2e", 0.1739, 0.25, 0.8876], ["Ti", "2e", 0.6421, 0.25, 0.2772], ["S", "2e", 0.7856, 0.25, 0.077], ["S", "2e", 0.9761, 0.25, 0.498], ["S", "4f", 0.4015, 0.5073, 0.2797]]}}, "notes_on_the_results": {"notes": ["The crystal's relaxation moved far from the starting structure.", "Through its 4 S, Cu1 shares edges with 2 Cu and 2 Ti, and corners with 4 Cu (Cu–S–Cu 110 to 114°) and 3 In. Through its 4 S, Cu2 shares edges with 3 Cu and 1 Ti, and corners with 6 Cu (Cu–S–Cu 96 to 173°), 2 In and 2 Ti. Through its 3 S, In shares corners with 7 Cu and 3 Ti. Through its 4 S, Ti shares edges with 4 Cu, and corners with 4 Cu and 3 In.", "Started from a learned potential's guess instead, DFT relaxes the crystal into another form, which isn't clearly lower.", "The formation energy is relative to fcc Cu, tetragonal In, ω-Ti (lower in r²SCAN than its usual form) and orthorhombic S₈.", "No moments survive from a start with parallel spins.", "The band gap is indirect, from a point near k = (0.4, 0, −0.53) to a point near k = (0.01, 0.29, −0.43). The least direct gap lies at a point near k = (0.42, 0, −0.57). Here k is in the reciprocal axes of the conventional cell."]}, "run_times": {"relaxation_and_ground_state": ["The learned potential PET-MAD, first guess at the structure, which DFT may not use (18 atoms): 13 s on 4 vCPUs (Intel Xeon).", "r²SCAN single point, 2 runs (18 atoms, 24 k-points, spin-polarised): 27 to 28 s each on 4 vCPUs (AMD EPYC).", "r²SCAN relaxation, 5 runs (18 atoms): from 11 s (24 k-points, 5 steps) to 16 s (20 k-points, 8 steps) on 16 vCPUs (AMD EPYC), summing to 69 s.", "r²SCAN single point with band energies, 3 runs (18 atoms, 24 k-points): from 9 s (bands at 47 k-points) to 18 s (bands at 78 k-points) on 16 vCPUs (AMD EPYC), summing to 36 s.", "r²SCAN single point with band energies (18 atoms, 24 k-points, bands at 11 k-points): 15 s on 4 vCPUs (AMD EPYC).", "Together these used 34 vCPU-minutes."]}}